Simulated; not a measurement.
{"material": "In₀.₈₁₂₅Ga₀.₁₈₇₅Sb/CdS₀.₁₂₅Te₀.₈₇₅ on InSb(110)", "family": "junctions between semiconductors of different families", "design": {"substrate": "InSb", "face": "110", "first": "In0.8125Ga0.1875Sb", "second": "CdS0.125Te0.875"}, "junction": "In₀.₈₁₂₅Ga₀.₁₈₇₅Sb/CdS₀.₁₂₅Te₀.₈₇₅ on InSb(110)", "substrate": "InSb", "face": "110", "method": "VASP. Each layer is strained to the substrate's lattice and relaxed in r²SCAN+rVV10. Its band edges are HSE06's, plus the shift that spin–orbit coupling gives the valence edge in r²SCAN. A superlattice of the two, relaxed in r²SCAN, lines them up. An alloy's conduction edge is the centre of its lowest unfolded valley. Its valence edge comes from the centre of its cell's three top levels, split again by the standard three-band formula, with its parents' calculated splitting under this strain and the cell's own strength of spin–orbit coupling.", "check_against_measurements": {"summary": "Against 14 measured junctions between families, the barrier for holes missed by 0.38 eV on average and by up to 0.75. Ten have germanium or its tin alloy as one side, six of them from one laboratory, and all ten steps came out too large in size. Only two join a III–V to a II–VI, and both came out about 0.2 eV too small. The other two, with silicon and copper chloride, came out 0.6 eV too small, and silicon-rich layers were left out of these rules after that was seen. Ten were measured on (001), where the offset depends on the interface's make-up, and all were calculated on (110). Barriers for electrons missed by 0.34 on average, their changes were no better than predicting none, and the gaps weren't scored.", "properties": {"barrier for holes": {"bar": "missed, with values 0.38 eV off on average against a bar of 0.34, though its error in a change is 0.17 where predicting no change has 0.49", "least_change_taken_as_resolved": "0.65 eV"}}, "failed": {"barrier for electrons": "an error in a change of 0.34 eV, against a bar of 0.17 and 0.33 for predicting no change"}}, "limits": "The atoms are at rest and the interfaces abrupt. Each layer is taken as coherent and uniform, whether or not it could be grown so. This method's gaps are mostly too small, by up to about 0.3 eV in cubic III–V compounds, 0.5 in cubic II–VI ones and 0.9 in ZnO, so it can close a narrow gap that is really open. Real interfaces between families mix and dope each other, which is left out. Against the centre of the top levels in cells of 256 atoms, in r²SCAN without spin–orbit coupling, an alloy's valence edge was mostly within 0.04 eV, but up to 0.12 too low in alloys of very unlike anions, whose highest, partly localised level lay up to 0.18 above it. The small cell also mixes the valleys, so the conduction edge can lie 0.3 eV above the cell's lowest level, and is then uncertain by about 0.1. A layer has next to no gap, so its conduction edge is in doubt.", "definition": "A barrier is the step in energy that a carrier meets in passing from the first layer into the second, as the mean of the superlattice's two interfaces. For electrons it is the second layer's conduction edge less the first's, and for holes the first layer's valence edge less the second's.", "barriers_eV": {"HSE06": {"electrons": 0.356, "holes": 0.794}, "HSE06 with spin–orbit coupling": {"electrons": 0.356, "holes": 0.776}}, "alignment_as_calculated": "of no ordinary type, since a layer has next to no gap", "first_layer": {"material": "In0.8125Ga0.1875Sb", "cell": "one special quasirandom structure of 32 atoms", "unstrained_a_by_Vegards_law_A": 6.449, "mean_strain_in_plane_percent": 1.21, "strain_along_growth_axis_percent": -0.79, "mean_tensile_stress_in_plane_GPa": 1.1, "mean_bond_lengths_A": {"Ga–Sb": 2.695, "In–Sb": 2.835}, "band_gap_eV": {"HSE06": 0.119, "HSE06 with spin–orbit coupling": -0.073}, "HSE06_valleys_above_conduction_edge_eV": {"Γ": [0.0], "L": [0.67, 0.67, 0.84, 0.84], "Δ": [1.44, 1.45, 1.44], "X": [1.53, 1.53, 1.46]}, "splitting_of_top_two_valence_bands_from_its_parents_under_this_strain_eV": 0.097, "small_cells_own_highest_level_above_the_valence_edge_eV": -0.0, "structure_before_relaxing": {"cell_A": [[9.231, 0.0, 0.0], [0.0, 13.054, 0.0], [0.0, 0.0, 9.055]], "symbols": ["In", "Sb", "In", "Sb", "In", "Sb", "In", "Sb", "In", "Sb", "In", "Sb", "In", "Sb", "In", "Sb", "In", "Sb", "In", "Sb", "Ga", "Sb", "Ga", "Sb", "In", "Sb", "In", "Sb", "Ga", "Sb", "In", "Sb"], "positions_A": [[0.0, 0.0, 1.132], [0.0, 1.632, 3.396], [2.308, 3.264, 3.396], [2.308, 4.895, 1.132], [0.0, 0.0, 5.659], [0.0, 1.632, 7.923], [2.308, 3.264, 7.923], [2.308, 4.895, 5.659], [0.0, 6.527, 1.132], [0.0, 8.159, 3.396], [2.308, 9.79, 3.396], [2.308, 11.422, 1.132], [0.0, 6.527, 5.659], [0.0, 8.159, 7.923], [2.308, 9.79, 7.923], [2.308, 11.422, 5.659], [4.615, 0.0, 1.132], [4.615, 1.632, 3.396], [6.923, 3.264, 3.396], [6.923, 4.895, 1.132], [4.615, 0.0, 5.659], [4.615, 1.632, 7.923], [6.923, 3.264, 7.923], [6.923, 4.895, 5.659], [4.615, 6.527, 1.132], [4.615, 8.159, 3.396], [6.923, 9.79, 3.396], [6.923, 11.422, 1.132], [4.615, 6.527, 5.659], [4.615, 8.159, 7.923], [6.923, 9.79, 7.923], [6.923, 11.422, 5.659]]}, "structure_after_relaxing": {"cell_A": [[9.231, 0.0, 0.0], [0.0, 13.054, 0.0], [0.0, 0.0, 9.048]], "symbols": ["In", "Sb", "In", "Sb", "In", "Sb", "In", "Sb", "In", "Sb", "In", "Sb", "In", "Sb", "In", "Sb", "In", "Sb", "In", "Sb", "Ga", "Sb", "Ga", "Sb", "In", "Sb", "In", "Sb", "Ga", "Sb", "In", "Sb"], "positions_A": [[-0.017, 0.019, 1.105], [0.003, 1.668, 3.401], [2.347, 3.253, 3.432], [2.314, 4.878, 1.132], [-0.015, 0.017, 5.673], [-0.1, 1.753, 7.898], [2.337, 3.25, 7.88], [2.402, 4.988, 5.658], [-0.023, 6.491, 1.113], [-0.007, 8.169, 3.404], [2.348, 9.781, 3.434], [2.318, 11.432, 1.122], [-0.018, 6.492, 5.67], [0.001, 8.196, 7.904], [2.346, 9.785, 7.881], [2.406, 11.544, 5.67], [4.632, 0.01, 1.112], [4.618, 1.558, 3.485], [6.889, 3.252, 3.424], [6.907, 4.794, 1.037], [4.634, 0.024, 5.676], [4.704, 1.642, 7.829], [6.882, 3.26, 7.876], [6.829, 4.905, 5.74], [4.632, 6.484, 1.118], [4.631, 8.057, 3.488], [6.889, 9.774, 3.433], [6.914, 11.405, 1.132], [4.632, 6.493, 5.675], [4.617, 8.084, 7.827], [6.887, 9.78, 7.879], [6.828, 11.518, 5.655]]}}, "second_layer": {"material": "CdS0.125Te0.875", "cell": "one special quasirandom structure of 32 atoms", "unstrained_a_by_Vegards_law_A": 6.445, "mean_strain_in_plane_percent": 1.27, "strain_along_growth_axis_percent": -1.25, "mean_tensile_stress_in_plane_GPa": 0.9, "mean_bond_lengths_A": {"Cd–S": 2.604, "Cd–Te": 2.835}, "band_gap_eV": {"HSE06": 1.269, "HSE06 with spin–orbit coupling": 1.059}, "HSE06_valleys_above_conduction_edge_eV": {"Γ": [0.0], "L": [1.19, 1.21, 1.38, 1.36], "X": [1.98, 1.98, 1.89], "Δ": [2.02, 2.01, 1.97]}, "splitting_of_top_two_valence_bands_from_its_parents_under_this_strain_eV": 0.085, "small_cells_own_highest_level_above_the_valence_edge_eV": 0.012, "structure_before_relaxing": {"cell_A": [[9.231, 0.0, 0.0], [0.0, 13.054, 0.0], [0.0, 0.0, 9.046]], "symbols": ["Cd", "S", "Cd", "Te", "Cd", "Te", "Cd", "S", "Cd", "Te", "Cd", "Te", "Cd", "Te", "Cd", "Te", "Cd", "Te", "Cd", "Te", "Cd", "Te", "Cd", "Te", "Cd", "Te", "Cd", "Te", "Cd", "Te", "Cd", "Te"], "positions_A": [[0.0, 0.0, 1.131], [0.0, 1.632, 3.392], [2.308, 3.264, 3.392], [2.308, 4.895, 1.131], [0.0, 0.0, 5.654], [0.0, 1.632, 7.915], [2.308, 3.264, 7.915], [2.308, 4.895, 5.654], [0.0, 6.527, 1.131], [0.0, 8.159, 3.392], [2.308, 9.79, 3.392], [2.308, 11.422, 1.131], [0.0, 6.527, 5.654], [0.0, 8.159, 7.915], [2.308, 9.79, 7.915], [2.308, 11.422, 5.654], [4.615, 0.0, 1.131], [4.615, 1.632, 3.392], [6.923, 3.264, 3.392], [6.923, 4.895, 1.131], [4.615, 0.0, 5.654], [4.615, 1.632, 7.915], [6.923, 3.264, 7.915], [6.923, 4.895, 5.654], [4.615, 6.527, 1.131], [4.615, 8.159, 3.392], [6.923, 9.79, 3.392], [6.923, 11.422, 1.131], [4.615, 6.527, 5.654], [4.615, 8.159, 7.915], [6.923, 9.79, 7.915], [6.923, 11.422, 5.654]]}, "structure_after_relaxing": {"cell_A": [[9.231, 0.0, 0.0], [0.0, 13.054, 0.0], [0.0, 0.0, 9.0]], "symbols": ["Cd", "S", "Cd", "Te", "Cd", "Te", "Cd", "S", "Cd", "Te", "Cd", "Te", "Cd", "Te", "Cd", "Te", "Cd", "Te", "Cd", "Te", "Cd", "Te", "Cd", "Te", "Cd", "Te", "Cd", "Te", "Cd", "Te", "Cd", "Te"], "positions_A": [[0.017, 0.174, 1.29], [0.04, 1.698, 3.403], [2.159, 3.245, 3.516], [2.283, 4.847, 1.153], [0.003, 0.138, 5.471], [0.033, 1.68, 7.858], [2.292, 3.387, 7.715], [2.28, 4.849, 5.582], [0.004, 6.506, 1.121], [0.02, 8.127, 3.414], [2.309, 9.774, 3.372], [2.271, 11.495, 1.147], [0.164, 6.354, 5.622], [0.021, 8.129, 7.832], [2.294, 9.806, 7.879], [2.272, 11.487, 5.605], [4.605, 0.028, 1.14], [4.593, 1.722, 3.399], [7.093, 3.11, 3.397], [6.944, 4.859, 1.167], [4.618, -0.01, 5.614], [4.575, 1.697, 7.855], [6.926, 3.248, 7.864], [6.941, 4.891, 5.589], [4.606, 6.466, 1.138], [4.593, 8.121, 3.414], [6.92, 9.742, 3.391], [6.96, 11.487, 1.147], [4.442, 6.322, 5.606], [4.592, 8.121, 7.836], [6.935, 9.773, 7.862], [6.963, 11.486, 5.606]]}}, "superlattice_before_relaxing": {"cell_A": [[9.231, 0.0, 0.0], [0.0, 13.054, 0.0], [0.0, 0.0, 36.096]], "symbols": ["In", "Sb", "In", "Sb", "In", "Sb", "In", "Sb", "In", "Sb", "In", "Sb", "In", "Sb", "In", "Sb", "In", "Sb", "In", "Sb", "Ga", "Sb", "Ga", "Sb", "In", "Sb", "In", "Sb", "Ga", "Sb", "In", "Sb", "In", "Sb", "In", "Sb", "In", "Sb", "In", "Sb", "In", "Sb", "In", "Sb", "In", "Sb", "In", "Sb", "In", "Sb", "In", "Sb", "Ga", "Sb", "Ga", "Sb", "In", "Sb", "In", "Sb", "Ga", "Sb", "In", "Sb", "Cd", "S", "Cd", "Te", "Cd", "Te", "Cd", "S", "Cd", "Te", "Cd", "Te", "Cd", "Te", "Cd", "Te", "Cd", "Te", "Cd", "Te", "Cd", "Te", "Cd", "Te", "Cd", "Te", "Cd", "Te", "Cd", "Te", "Cd", "Te", "Cd", "S", "Cd", "Te", "Cd", "Te", "Cd", "S", "Cd", "Te", "Cd", "Te", "Cd", "Te", "Cd", "Te", "Cd", "Te", "Cd", "Te", "Cd", "Te", "Cd", "Te", "Cd", "Te", "Cd", "Te", "Cd", "Te", "Cd", "Te"], "positions_A": [[9.214, 0.019, 1.105], [0.003, 1.668, 3.401], [2.347, 3.253, 3.432], [2.314, 4.878, 1.132], [9.216, 0.017, 5.673], [9.131, 1.753, 7.898], [2.337, 3.25, 7.88], [2.402, 4.988, 5.658], [9.208, 6.491, 1.113], [9.223, 8.169, 3.404], [2.348, 9.781, 3.434], [2.318, 11.432, 1.122], [9.213, 6.492, 5.67], [0.001, 8.196, 7.904], [2.346, 9.785, 7.881], [2.406, 11.544, 5.67], [4.632, 0.01, 1.112], [4.618, 1.558, 3.485], [6.889, 3.252, 3.424], [6.907, 4.794, 1.037], [4.634, 0.024, 5.676], [4.704, 1.642, 7.829], [6.882, 3.26, 7.876], [6.829, 4.905, 5.74], [4.632, 6.484, 1.118], [4.631, 8.057, 3.488], [6.889, 9.774, 3.433], [6.914, 11.405, 1.132], [4.632, 6.493, 5.675], [4.617, 8.084, 7.827], [6.887, 9.78, 7.879], [6.828, 11.518, 5.655], [9.214, 0.019, 10.153], [0.003, 1.668, 12.449], [2.347, 3.253, 12.48], [2.314, 4.878, 10.18], [9.216, 0.017, 14.721], [9.131, 1.753, 16.946], [2.337, 3.25, 16.928], [2.402, 4.988, 14.706], [9.208, 6.491, 10.161], [9.223, 8.169, 12.452], [2.348, 9.781, 12.482], [2.318, 11.432, 10.17], [9.213, 6.492, 14.718], [0.001, 8.196, 16.952], [2.346, 9.785, 16.929], [2.406, 11.544, 14.718], [4.632, 0.01, 10.16], [4.618, 1.558, 12.532], [6.889, 3.252, 12.472], [6.907, 4.794, 10.085], [4.634, 0.024, 14.724], [4.704, 1.642, 16.877], [6.882, 3.26, 16.924], [6.829, 4.905, 14.788], [4.632, 6.484, 10.166], [4.631, 8.057, 12.536], [6.889, 9.774, 12.48], [6.914, 11.405, 10.18], [4.632, 6.493, 14.723], [4.617, 8.084, 16.875], [6.887, 9.78, 16.926], [6.828, 11.518, 14.703], [0.017, 0.174, 19.386], [0.04, 1.698, 21.499], [2.159, 3.245, 21.612], [2.283, 4.847, 19.249], [0.003, 0.138, 23.567], [0.033, 1.68, 25.954], [2.292, 3.387, 25.811], [2.28, 4.849, 23.677], [0.004, 6.506, 19.217], [0.02, 8.127, 21.51], [2.309, 9.774, 21.467], [2.271, 11.495, 19.242], [0.164, 6.354, 23.718], [0.021, 8.129, 25.927], [2.294, 9.806, 25.975], [2.272, 11.487, 23.701], [4.605, 0.028, 19.236], [4.593, 1.722, 21.495], [7.093, 3.11, 21.493], [6.944, 4.859, 19.263], [4.618, 13.044, 23.71], [4.575, 1.697, 25.951], [6.926, 3.248, 25.959], [6.941, 4.891, 23.684], [4.606, 6.466, 19.234], [4.593, 8.121, 21.51], [6.92, 9.742, 21.486], [6.96, 11.487, 19.243], [4.442, 6.322, 23.702], [4.592, 8.121, 25.932], [6.935, 9.773, 25.958], [6.963, 11.486, 23.702], [0.017, 0.174, 28.386], [0.04, 1.698, 30.499], [2.159, 3.245, 30.612], [2.283, 4.847, 28.249], [0.003, 0.138, 32.567], [0.033, 1.68, 34.954], [2.292, 3.387, 34.811], [2.28, 4.849, 32.678], [0.004, 6.506, 28.217], [0.02, 8.127, 30.51], [2.309, 9.774, 30.468], [2.271, 11.495, 28.243], [0.164, 6.354, 32.718], [0.021, 8.129, 34.928], [2.294, 9.806, 34.975], [2.272, 11.487, 32.701], [4.605, 0.028, 28.236], [4.593, 1.722, 30.495], [7.093, 3.11, 30.493], [6.944, 4.859, 28.263], [4.618, 13.044, 32.71], [4.575, 1.697, 34.951], [6.926, 3.248, 34.96], [6.941, 4.891, 32.685], [4.606, 6.466, 28.234], [4.593, 8.121, 30.51], [6.92, 9.742, 30.487], [6.96, 11.487, 28.243], [4.442, 6.322, 32.702], [4.592, 8.121, 34.932], [6.935, 9.773, 34.958], [6.963, 11.486, 32.702]]}, "superlattice_after_relaxing": {"cell_A": [[9.231, 0.0, 0.0], [0.0, 13.054, 0.0], [0.0, 0.0, 36.096]], "symbols": ["In", "Sb", "In", "Sb", "In", "Sb", "In", "Sb", "In", "Sb", "In", "Sb", "In", "Sb", "In", "Sb", "In", "Sb", "In", "Sb", "Ga", "Sb", "Ga", "Sb", "In", "Sb", "In", "Sb", "Ga", "Sb", "In", "Sb", "In", "Sb", "In", "Sb", "In", "Sb", "In", "Sb", "In", "Sb", "In", "Sb", "In", "Sb", "In", "Sb", "In", "Sb", "In", "Sb", "Ga", "Sb", "Ga", "Sb", "In", "Sb", "In", "Sb", "Ga", "Sb", "In", "Sb", "Cd", "S", "Cd", "Te", "Cd", "Te", "Cd", "S", "Cd", "Te", "Cd", "Te", "Cd", "Te", "Cd", "Te", "Cd", "Te", "Cd", "Te", "Cd", "Te", "Cd", "Te", "Cd", "Te", "Cd", "Te", "Cd", "Te", "Cd", "Te", "Cd", "S", "Cd", "Te", "Cd", "Te", "Cd", "S", "Cd", "Te", "Cd", "Te", "Cd", "Te", "Cd", "Te", "Cd", "Te", "Cd", "Te", "Cd", "Te", "Cd", "Te", "Cd", "Te", "Cd", "Te", "Cd", "Te", "Cd", "Te"], "positions_A": [[9.243, -0.016, 1.18], [0.001, 1.768, 3.378], [2.354, 3.35, 3.388], [2.319, 4.939, 1.061], [9.215, 0.131, 5.673], [9.126, 1.852, 7.914], [2.33, 3.352, 7.889], [2.399, 5.07, 5.644], [9.243, 6.538, 1.272], [9.227, 8.318, 3.456], [2.354, 9.906, 3.499], [2.322, 11.42, 1.124], [9.212, 6.585, 5.683], [0.001, 8.289, 7.916], [2.342, 9.883, 7.911], [2.406, 11.664, 5.721], [4.613, -0.013, 1.228], [4.625, 1.654, 3.508], [6.888, 3.362, 3.483], [6.922, 4.943, 1.161], [4.637, 0.133, 5.706], [4.701, 1.749, 7.852], [6.879, 3.358, 7.919], [6.829, 4.999, 5.795], [4.614, 6.543, 1.25], [4.628, 8.192, 3.545], [6.884, 9.915, 3.428], [6.918, 11.429, 1.054], [4.629, 6.584, 5.7], [4.611, 8.18, 7.848], [6.887, 9.874, 7.894], [6.828, 11.625, 5.676], [9.208, 0.121, 10.177], [-0.0, 1.756, 12.49], [2.338, 3.357, 12.518], [2.308, 4.969, 10.2], [9.214, 0.11, 14.776], [9.118, 1.808, 17.02], [2.332, 3.256, 16.878], [2.398, 5.107, 14.747], [9.205, 6.585, 10.17], [9.221, 8.266, 12.453], [2.341, 9.878, 12.5], [2.31, 11.532, 10.196], [9.209, 6.621, 14.737], [-0.009, 8.274, 16.996], [2.339, 9.823, 16.876], [2.407, 11.645, 14.729], [4.627, 0.102, 10.166], [4.611, 1.66, 12.525], [6.888, 3.346, 12.495], [6.906, 4.892, 10.118], [4.626, 0.136, 14.712], [4.71, 1.685, 16.877], [6.88, 3.278, 16.808], [6.825, 5.031, 14.783], [4.627, 6.574, 10.179], [4.624, 8.159, 12.535], [6.888, 9.87, 12.505], [6.911, 11.5, 10.2], [4.626, 6.627, 14.735], [4.614, 8.134, 16.933], [6.881, 9.834, 16.903], [6.817, 11.622, 14.726], [-0.021, 0.203, 19.323], [0.035, 1.612, 21.526], [2.152, 3.147, 21.645], [2.274, 4.785, 19.306], [0.003, 0.031, 23.569], [0.031, 1.594, 25.936], [2.3, 3.29, 25.814], [2.283, 4.763, 23.691], [-0.033, 6.455, 19.094], [0.021, 7.991, 21.474], [2.299, 9.668, 21.403], [2.272, 11.482, 19.22], [0.167, 6.267, 23.715], [0.023, 8.04, 25.922], [2.301, 9.716, 25.941], [2.273, 11.376, 23.649], [4.633, 0.031, 19.132], [4.584, 1.631, 21.473], [7.086, 3.015, 21.431], [6.925, 4.695, 19.104], [4.614, 12.949, 23.684], [4.582, 1.599, 25.933], [6.925, 3.171, 25.905], [6.94, 4.807, 23.616], [4.622, 6.405, 19.123], [4.585, 8.001, 21.463], [6.922, 9.602, 21.493], [6.952, 11.422, 19.3], [4.439, 6.24, 23.684], [4.598, 8.03, 25.917], [6.937, 9.683, 25.937], [6.958, 11.384, 23.677], [0.021, 0.073, 28.351], [0.042, 1.602, 30.456], [2.166, 3.139, 30.569], [2.289, 4.767, 28.233], [0.01, 0.036, 32.515], [0.039, 1.611, 34.888], [2.299, 3.381, 34.847], [2.283, 4.732, 32.631], [0.004, 6.42, 28.216], [0.025, 8.032, 30.519], [2.318, 9.682, 30.443], [2.28, 11.399, 28.214], [0.167, 6.23, 32.71], [0.03, 8.025, 34.923], [2.304, 9.745, 35.006], [2.276, 11.385, 32.685], [4.613, -0.06, 28.23], [4.599, 1.616, 30.504], [7.095, 3.017, 30.461], [6.946, 4.765, 28.227], [4.624, 12.94, 32.727], [4.585, 1.63, 34.976], [6.939, 3.234, 35.061], [6.949, 4.759, 32.682], [4.615, 6.384, 28.225], [4.6, 8.022, 30.515], [6.924, 9.647, 30.457], [6.963, 11.392, 28.218], [4.45, 6.186, 32.684], [4.599, 8.032, 34.893], [6.941, 9.703, 34.956], [6.972, 11.388, 32.668]]}, "run_times": ["r²SCAN+rVV10 relaxation of a strained layer in VASP, 2 runs (32 atoms): 1,674 to 3,262 s each on 16 vCPUs (AMD EPYC).", "r²SCAN and HSE06 levels of a strained layer in VASP, 2 runs (32 atoms): 2,848 to 2,892 s each on 16 vCPUs (AMD EPYC).", "r²SCAN levels of a strained layer, without and with spin–orbit coupling, in VASP, 2 runs (32 atoms): 1,400 to 1,599 s each on 16 vCPUs (AMD EPYC).", "r²SCAN relaxation of the superlattice in VASP, 2 runs (128 atoms): 2,776 to 5,102 s each on 60 vCPUs (AMD EPYC)."]}